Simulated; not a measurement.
{"formula": "Sn2WO5", "space_group": "P2_1/c", "property": "band gap", "method": {"name": "HSE06, without phonons or spin–orbit coupling, but for the values that name the coupling", "program": "dft", "known_error": "In our tests on 25 oxides of early transition metals to which it gave 2 to 4 eV, HSE06 missed the measured gap, mostly an edge of absorption, by 0.4 eV on average, and was usually too wide."}, "notes": ["HSE06's band edges were sought on its k-mesh, at points where the ground state's bands lie at or near their edges, and where its own levels pointed to a narrower gap. So a place that symmetry doesn't fix is usually taken from those bands, and is only rough.", "Coordinates of k are in the reciprocal axes of the conventional cell."], "structure": {"cell": {"a": 7.943, "b": 13.651, "c": 10.61, "beta": 114.41}, "sites": [["Sn", "4e", 0.059, 0.1501, 0.1083], ["Sn", "4e", 0.1931, 0.0982, 0.7984], ["Sn", "4e", 0.2601, 0.6476, 0.041], ["Sn", "4e", 0.4036, 0.6019, 0.7297], ["W", "4e", 0.2243, 0.168, 0.4626], ["W", "4e", 0.4317, 0.6736, 0.3954], ["O", "4e", 0.0161, 0.2157, 0.4862], ["O", "4e", 0.1479, 0.0587, 0.3755], ["O", "4e", 0.1756, 0.2372, 0.2921], ["O", "4e", 0.2212, 0.7193, 0.4167], ["O", "4e", 0.3082, 0.1134, 0.6507], ["O", "4e", 0.3119, 0.1809, 0.0617], ["O", "4e", 0.3516, 0.5633, 0.3046], ["O", "4e", 0.3741, 0.7419, 0.2206], ["O", "4e", 0.4825, 0.119, 0.9201], ["O", "4e", 0.4856, 0.1773, 0.5161]], "relaxed_in": "r²SCAN+rVV10", "starting_structure": "a calculated one from the Materials Project"}, "values": {"band_gap_eV": 2.86, "gap_type": "indirect", "valence_top_at": "zone-boundary point k = (0, 0.5, 0)", "conduction_bottom_at": "near k = (0.03, 0, 0.21)", "least_direct_gap_eV": 2.91, "least_direct_gap_at": "near k = (0.02, 0, 0.11)", "band_gap_with_spin_orbit_eV": 2.83}, "ground_state": {"method": "r²SCAN+rVV10", "program": "dft", "energy_above_hull_meV_per_atom": 29, "band_gap_eV": 2.21, "band_gap_with_spin_orbit_eV": 2.18, "magnetic_order": "none"}, "notes_on_the_results": {"notes": ["At their nearest, the two edges' k-points lie 0.28 Å⁻¹ apart.", "HSE06 with spin–orbit coupling gave no result. By the plan of the DFT code, the quick way to the hybrid's levels with spin–orbit coupling needs more memory than this cell's run had here, and no run with more gave a result. Another build or program may need far less.", "The gap with spin–orbit coupling is HSE06's, less the 0.03 eV that the coupling takes from the gap in r²SCAN on this structure."]}, "run_times": {"this_property": ["HSE06 single point with band energies, 2 runs (64 atoms, 6 k-points): 65 s (bands at 3 k-points) and 86 s (bands at 4 k-points) on 32 vCPUs (AMD EPYC).", "The DFT code, check of an input that wasn't run, unfinished: 30 s on 32 vCPUs (Intel Xeon).", "r²SCAN single point, 2 runs (64 atoms): 35 s (12 k-points) and 3.0 min (40 k-points) on 4 vCPUs.", "r²SCAN single point with band energies, 2 runs (64 atoms, 12 k-points): 20 s (bands at 11 k-points) and 35 s (bands at 35 k-points) on 16 vCPUs (AMD EPYC).", "r²SCAN single point with band energies (64 atoms, 12 k-points, bands at 20 k-points): 3 s on one H100 GPU.", "r²SCAN single point with band energies (64 atoms, 12 k-points, bands at 10 k-points): 58 s on 4 vCPUs (Intel Xeon 6975P-C).", "r²SCAN+SOC single point with band energies (64 atoms, 12 k-points, with a search for the band edges over many further k-points): 2.1 min on 16 vCPUs (AMD EPYC).", "Together these used 2.7 vCPU-hours and 3 s of an H100.", "Of these, the runs added for a study of the band edges with spin–orbit coupling (methods run: r²SCAN, r²SCAN+SOC) used 66 vCPU-minutes and 3 s of an H100.", "A calculation may also rest on runs that weren't added for it."]}}